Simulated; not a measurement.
{"formula": "AgGa5Al4", "space_group": "C2/m", "property": "optical response and colour of a metal", "method": {"name": "r²SCAN", "program": "dft", "known_error": "In our tests on 21 metals, its reflectance near 633 nm missed the measured one by 4 percentage points in the median, but by 19 to 28 in copper, TiN and AuAl₂, and in an earlier test by 38 in VN."}, "notes": ["The spectrum is that of independent particles, without local fields or spin–orbit coupling. The free electrons' damping isn't calculated, but taken as 0.1 eV. The transitions between bands are smeared by 0.1 eV, and their lifetimes, which would smooth peaks and dips, are left out.", "A reflectance is a flat surface's at normal incidence, and the colour is that of its mirror reflection in daylight. They and ε are means over polarisations. The film is free-standing and has that mean ε, and the sunlight is AM1.5G. The sphere is far smaller than the wavelength, and a value for a range is a mean over photon energy.", "The lowest plasmon is taken as the first energy at which ε₁ rises through zero with an ε₂ under 2, or under 5 if that zero is sharp. The strongest peak of energy loss can lie far higher. Over 8 eV ε₁ often grazes zero, so the plasmon can be many eV wide, and another zero could have counted. Its energy hasn't been tested against measurement."], "structure": {"cell": {"a": 13.573, "b": 3.826, "c": 7.948, "beta": 118.2}, "sites": [["Ag", "2a", 0, 0, 0], ["Ga", "2c", 0, 0, 0.5], ["Ga", "4i", 0.3231, 0, 0.8098], ["Ga", "4i", 0.3317, 0, 0.3708], ["Al", "4i", 0.1621, 0, 0.9028], ["Al", "4i", 0.4914, 0, 0.7367]], "relaxed_in": "r²SCAN", "starting_structure": "a calculated one from the Alexandria database"}, "values": {"unscreened_plasma_energy_of_free_electrons_eV": 7.17, "least_unscreened_plasma_energy_over_polarisations_eV": 5.2, "polarisation_of_plasmon_and_onset": "in the direction in which the crystal conducts best", "lowest_plasmon_eV": 14.14, "interband_onset_eV": null, "reflectance_percent": {"450 nm": 80, "550 nm": 80, "633 nm": 79, "650 nm": 79}, "permittivity_at_633_nm": {"ε1": -31, "ε2": 31}, "interband_ε2": {"0.5 eV": 137, "0.75 eV": 99, "1 eV": 80, "1.25 eV": 65, "1.5 eV": 50, "2 eV": 30, "3 eV": 13, "5 eV": 2.5}, "plasmonic_quality_−ε1/ε2_at_633_nm": 1.0, "colour_CIELAB": {"L*": 91, "a*": 0, "b*": -1, "C*": 1}, "sunlight_absorbed_by_an_opaque_piece_percent": 19, "daylight_through_a_10_nm_film_percent": 11, "width_of_hyperbolic_range_eV": 0.0, "absorption_of_a_small_sphere_in_water_um2_per_um3": {"400 to 700 nm": 5.6, "700 to 1350 nm": 1.7}, "mean_interband_ε2_from_800_to_2500_nm": 82}, "ground_state": {"method": "r²SCAN", "program": "dft", "energy_above_hull_meV_per_atom": 120, "magnetic_order": "none"}, "notes_on_the_results": {"notes": ["The free electrons' plasma energy is 7.17 eV (8.4 along b, 7.5 at 54° from c and 5.2 at 25° from a). The plasmon is given for light polarised in the direction in which the crystal conducts best. With the transitions between bands, the lowest plasmon lies at 14.14 eV, where that polarisation's ε₁ rises through zero and ε₂, with the free electrons' part, is 0.25.", "For light polarised in the direction in which the crystal conducts best, the ε₂ of the transitions between bands is already over 1 at 0.3 eV, the lowest energy that is looked at, so no onset is given. A clear window, in which it stays under 1 just above the plasmon, is looked for only where the plasmon lies under 5 eV.", "At 633 nm, by axis, ε is −46 + 27i at 54° from a, −36 + 31i along b and −12 + 36i at 25° from c. Depending on the polarisation, the reflectance runs from 69 to 87%, a contrast of 18 points.", "The absorption of a small sphere of it in water has no strong, clear peak between 0.5 and 5 eV, but rises to 55 μm² per μm³ by 5 eV. The sphere's plasmon needs ε₁ near −3.5 and a small ε₂.", "The remaining notes are on the crystal's structure and ground state.", "The crystal's relaxation began in space group P-1 with 10 atoms in the primitive cell, and ended within 0.03 Å of the higher symmetry of space group C2/m."]}, "run_times": {"this_property": ["r²SCAN single point with independent-particle optics (10 atoms, 330 k-points, 104 bands, k·p interpolation between the k-points): 47 s on 16 vCPUs (AMD EPYC)."]}}